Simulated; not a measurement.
{"formula": "Pb2AtBr3", "space_group": "P3m1", "property": "electric field gradients and quadrupole couplings", "method": {"name": "r²SCAN+rVV10", "program": "dft", "known_error": "In our tests on 74 crystals, 83 quadrupole couplings of various elements lay typically 10% from the measured ones, and within 25% four times in five, though small ones can be far off."}, "notes": ["The gradients are for atoms at rest. Vzz is the tensor's principal value of largest size. A coupling is the size of eQVzz/h, for the isotope's tabulated quadrupole moment Q (Stone, IAEA, INDC(NDS)-0833, 2021). A site's number counts its element's sites in the structure's order.", "Spin–orbit coupling is left out, which can move the gradients at and beside Pb and At. In our tests it moved some heavy elements' by next to nothing, and Bi's in Bi₂Se₃ by over half.", "The remaining notes are on the crystal's structure and ground state.", "Nearly all the compounds of At from which the hull is built are copies of like elements' compounds, so a missing competing phase is likelier than usual.", "Spin–orbit coupling, left out unless a result names it, is strong in At. In our r²SCAN tests it raised four astatides' formation energies by 0.2 eV per At atom, lowered KAtF₄'s by as much, and narrowed the astatides' gaps by up to 0.9 eV.", "The ground state's two gaps alone don't show whether spin–orbit coupling has inverted the bands.", "Without spin–orbit coupling, the gap in r²SCAN+rVV10 of a halide of Tl or Pb is typically about 10% too narrow.", "With spin–orbit coupling a gap in r²SCAN+rVV10 is usually too narrow, unless the bands are inverted, so it needn't be nearer the real one than the gap without."], "structure": {"cell": {"a": 4.476, "c": 25.837}, "sites": [["Pb", "1a", 0, 0, 0], ["Pb", "1a", 0, 0, 0.2642], ["Pb", "1b", "1/3", "2/3", 0.4992], ["Pb", "1b", "1/3", "2/3", 0.7634], ["At", "1a", 0, 0, 0.5786], ["At", "1c", "2/3", "1/3", 0.1848], ["Br", "1a", 0, 0, 0.8262], ["Br", "1b", "1/3", "2/3", 0.063], ["Br", "1b", "1/3", "2/3", 0.3265], ["Br", "1c", "2/3", "1/3", 0.4372], ["Br", "1c", "2/3", "1/3", 0.7005], ["Br", "1c", "2/3", "1/3", 0.9375]], "relaxed_in": "r²SCAN+rVV10", "starting_structure": "a guess, made by putting other elements into another crystal's structure, with its cell estimated from like compounds, by learned potentials and a fit to DFT's volumes"}, "values": {"sites": {"Pb1": {"Vzz_1e21_V_per_m2": 7.57, "asymmetry": 0.0}, "Pb2": {"Vzz_1e21_V_per_m2": 1.19, "asymmetry": 0.0}, "Pb3": {"Vzz_1e21_V_per_m2": 1.39, "asymmetry": 0.0}, "Pb4": {"Vzz_1e21_V_per_m2": 7.42, "asymmetry": 0.0}, "At1": {"Vzz_1e21_V_per_m2": 17.5, "asymmetry": 0.0}, "At2": {"Vzz_1e21_V_per_m2": 17.5, "asymmetry": 0.0}, "Br1": {"Vzz_1e21_V_per_m2": -3.16, "asymmetry": 0.0, "Vzz_axis": "along c", "isotope": "79Br", "quadrupole_coupling_size_MHz": 23.6, "highest_NQR_line_MHz": 11.8}, "Br2": {"Vzz_1e21_V_per_m2": -3.54, "asymmetry": 0.0, "Vzz_axis": "along c", "isotope": "79Br", "quadrupole_coupling_size_MHz": 26.4, "highest_NQR_line_MHz": 13.2}, "Br3": {"Vzz_1e21_V_per_m2": -2.69, "asymmetry": 0.0, "Vzz_axis": "along c", "isotope": "79Br", "quadrupole_coupling_size_MHz": 20.1, "highest_NQR_line_MHz": 10.0}, "Br4": {"Vzz_1e21_V_per_m2": -3.09, "asymmetry": 0.0, "Vzz_axis": "along c", "isotope": "79Br", "quadrupole_coupling_size_MHz": 23.1, "highest_NQR_line_MHz": 11.5}, "Br5": {"Vzz_1e21_V_per_m2": -3.59, "asymmetry": 0.0, "Vzz_axis": "along c", "isotope": "79Br", "quadrupole_coupling_size_MHz": 26.8, "highest_NQR_line_MHz": 13.4}, "Br6": {"Vzz_1e21_V_per_m2": -3.56, "asymmetry": 0.0, "Vzz_axis": "along c", "isotope": "79Br", "quadrupole_coupling_size_MHz": 26.5, "highest_NQR_line_MHz": 13.3}}}, "ground_state": {"method": "r²SCAN+rVV10", "program": "dft", "energy_above_hull_meV_per_atom": 34, "magnetic_order": "none"}, "notes_on_the_results": {"notes": ["By Löwdin's projections, Br2's p orbital along the axis of Vzz holds 1.83 electrons, and the two across it 1.78 each on average; Br5's p orbital along the axis of Vzz holds 1.82 electrons, and the two across it 1.78 each on average; Br6's p orbital along the axis of Vzz holds 1.83 electrons, and the two across it 1.78 each on average. These counts move charge from anions to cations, so they compare only between sites with like neighbours, and to about 0.03 electron. In our tests an imbalance of under 0.2 electron followed the gradient poorly.", "We haven't compared a gradient at Pb1, Pb2, Pb3, Pb4, At1 and At2 with measurement, so the known error doesn't cover it."]}, "run_times": {"this_property": ["r²SCAN+rVV10 single point with electric field gradients (12 atoms, 144 k-points): 2.0 min on 4 vCPUs (Intel Xeon).", "r²SCAN+rVV10 single point (12 atoms, 144 k-points): 2.2 min on 4 vCPUs (Intel Xeon).", "Together these used 17 vCPU-minutes."]}}